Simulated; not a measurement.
{"material": "amorphous Ta₇₁Ti₁₇Ge₁₂ oxide", "nominal_atomic_percent": {"Ge": 3.58, "O": 70.19, "Ta": 21.16, "Ti": 5.07}, "how_its_cells_were_made": "The learned potential PET-MAD-S 1.6 cooled 6 melts of about 100 atoms (starting temperature 3900 to 4400 K) at 87 to 96 K/ps, with its pressure corrected to DFT's, to 45% of their starting temperature, and then to 300 K in a few ps. VASP, in r²SCAN+rVV10 without spin, then relaxed each glass's atoms and volume at 0 K. Springs kept the hot anions from pairing. So fast a quench leaves more disorder than a real glass has, and the composition may really crystallise or unmix.", "cells": 6, "density": {"method": "The volume that VASP's r²SCAN+rVV10 gave after the learned potential's quench.", "known_error": "It was 4% from the measured density (root mean square) in 45 oxide glasses and dense films.", "g_per_cm3": 6.47}, "thermal_conductivity": {"method": "Calculated by the harmonic theory of Allen and Feldman, in r²SCAN+rVV10 without spin, by our plane-wave PAW DFT code. That relaxed each cell's atoms again at its volume, to 0.003 eV/Å, and found its force constants by perturbation theory, at 500 eV and Γ. They were interpolated to 4×4×4 wavevectors, with the long-ranged forces of the Born charges. A mode's diffusivity sums its couplings to the others by the heat flux, and we gave that sum's delta function a Gaussian's standard deviation of 1.1 to 1.2 meV, which is four spacings of the lower half of the modes. The modes have Bose–Einstein statistics, and the structure is frozen at every temperature. Anharmonicity, the long free paths of sound waves, any electrons' heat and a film's interfaces are left out.", "known_error": "It usually reads low, and it failed its check on films. For about 55 bulk oxide glasses at room temperature, it gave a median 0.8 of the measured value, and 0.65 to 1.1 for eight in ten. About a quarter of those were measured as diffusivities, which we multiplied by our own heat capacities. For 19 oxide and nitride films the median was 0.8 too, but that range was 0.5 to 1.6, and it predicted the changes between one laboratory's films no better than assuming none. In–Zn and In–Ga–Zn oxides read 0.45 to 0.75, and no oxide of Hf or Zr could be checked. Other temperatures are nearly unchecked, and the cold values can be much lower still, as Si₃N₄'s was at 100 K.", "numerical_tests": "In tests on three to fourteen oxide cells each, other k-points, a higher cutoff or HSE06 moved the value at 300 K by under 2%. Twice the atoms moved Al₂O₃'s by 2%, and SiO₂'s by −1 ± 8%. VASP's force constants, with our own sum, agreed within 3% in two cells.", "cautions": ["Some of these results are doubtful; see the notes after them."], "at_300_k_w_per_m_k": 0.661, "its_standard_error_over_the_cells": 0.01, "by_cell_at_300_k_w_per_m_k": {"1": 0.63, "2": 0.707, "3": 0.69, "4": 0.636, "5": 0.66, "6": 0.645}, "thermal_diffusivity_at_300_k_mm2_per_s": 0.306, "by_temperature_w_per_m_k": {"100 K": 0.348, "150 K": 0.466, "200 K": 0.551, "250 K": 0.614, "300 K": 0.661, "400 K": 0.725, "500 K": 0.763, "600 K": 0.787}, "notes_on_the_results": {"cautions": ["In cells 2 and 5, some interpolated modes away from Γ are imaginary, and are left out."]}}, "minimum_thermal_conductivity": {"method": "Cahill and Pohl's formula, for comparison, with the speeds of sound from Voigt's averages of VASP's r²SCAN+rVV10 elastic constants. For those a learned potential proposed how the ions follow a strain.", "known_error": "For about 75 oxides and nitrides, the value at 300 K was a median 1.0 times the measured one, and 0.7 to 1.6 for eight in ten. Such cells' Young's moduli average about a fifth under the measured ones, so the speeds are probably a tenth low.", "longitudinal_and_transverse_speeds_km_per_s": [4.07, 2.29], "at_300_k_w_per_m_k": 0.77, "at_high_temperature_w_per_m_k": 0.83}, "thermodynamics": {"method": "Our harmonic sums over the same r²SCAN+rVV10 modes of our DFT code, at constant volume.", "known_error": "They weren't checked against measurements. They leave out anharmonicity, expansion, the glass transition and the configurational entropy.", "heat_capacity_j_per_g_k": {"100 K": 0.142, "150 K": 0.21, "200 K": 0.263, "250 K": 0.303, "300 K": 0.334, "400 K": 0.375, "500 K": 0.4, "600 K": 0.415}, "vibrational_entropy_at_300_k_j_per_k_and_mole_of_atoms": 19.8, "zero_point_energy_mev_per_atom": 73.3}, "vibrations": {"method": "Our sums over the same harmonic r²SCAN+rVV10 modes and Allen–Feldman diffusivities of our DFT code, with the cells pooled. A participation ratio is 1 where all atoms share a mode's energy equally.", "known_error": "They weren't checked against measurements. In four cells of various glasses, VASP's wavenumbers agreed within about 5 cm⁻¹ (root mean square). So small a cell describes the lowest band poorly, and overstates a localised mode's participation ratio.", "columns": ["per cent of the modes", "their mean diffusivity in mm²/s", "per cent of the conductivity at 300 K", "their mean participation ratio at Γ", "per cent of the infrared intensity at Γ, by the Born charges of every cell"], "by_wavenumber_per_cm": {"0 to 100": [10.5, 0.528, 24.6, 0.25, 0.6], "100 to 200": [16.9, 0.337, 24.4, 0.37, 3.6], "200 to 300": [16.5, 0.293, 19.3, 0.4, 11.4], "300 to 400": [13.2, 0.25, 11.8, 0.34, 12.2], "400 to 500": [12.3, 0.189, 7.2, 0.27, 13.1], "500 to 600": [8.2, 0.175, 3.8, 0.19, 15.3], "600 to 700": [7.9, 0.233, 3.9, 0.2, 23.3], "700 to 800": [4.8, 0.234, 1.9, 0.18, 12.2], "800 to 900": [4.4, 0.377, 2.1, 0.22, 5.1], "900 to 1000": [4.4, 0.221, 1.0, 0.15, 2.7], "1000 to 1100": [0.9, 0.036, 0.0, 0.05, 0.4]}}, "dielectric_response": {"method": "Perturbation theory in r²SCAN+rVV10 by our DFT code, on a shifted 2×2×2 mesh, with the ions' part from the harmonic modes at Γ. One soft mode can dominate that part in a cell, so these are medians over every cell.", "known_error": "These weren't themselves checked against measurements. In 356 oxide cells both constants were a median 2% above those of a method in VASP, whose static constant erred by about 25% against measured oxides. That one was 1.6 to 1.8 times too high for five of nine films with much La or Zr, and only 0.4 to 0.6 of the four highest measured constants, those of Nb₂O₅, SrTa₂O₆, LaLuO₃ and a bismuth borate.", "electronic_dielectric_constant": 4.1, "static_dielectric_constant": 17.7, "mean_born_charges_e": {"Ge": 4.08, "O": -2.42, "Ta": 6.14, "Ti": 4.93}}, "run_times": ["r²SCAN+rVV10 relaxation, perturbation theory with a field and Allen–Feldman sums in our DFT code, 6 runs (97 to 104 atoms): 457 to 755 s each on 16 vCPUs (AMD EPYC)."]}